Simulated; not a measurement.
{"fragment": "H2", "formula": "H2", "covered_by": "CO*, 8 in the cell, or 7.8 a nm²", "face": "Ir(111)", "about": "Part of a network of reactions for the thermal atomic layer deposition of Ir on itself. The slab was cut from the crystal at rev-vdW-DF2's lattice (a = 3.859 Å), and is 11.1 Å thick, with its lowest 67% of atoms held. In rev-vdW-DF2's tests of this slab with Cl, CO and an adatom, a finer k-mesh than the energies' moved an energy of adsorption by up to 0.02 eV (1.0%), a wider cell (where the site was the same) by 0.05 eV (2.3%), and more held layers by 0.06 eV (2.9%), where the percentages are of those energies' mean size.", "method": "Plane-wave PAW DFT in our DFT code. rev-vdW-DF2 made the structures and vibrations, from starts that learned potentials proposed, and r²SCAN+rVV10, optB88-vdW and RPBE are single points on those structures. optB88-vdW is close kin to rev-vdW-DF2, so their agreement shows little. RPBE has no dispersion, so it binds large fragments too weakly, to the slab and to each other. A star marks what is adsorbed. Energies are electronic, with no zero-point energy unless they say so. PET-MAD ran with D3 dispersion. The slab is Ir96, with its lowest 64 atoms held, in a cell of 1.03 nm² by 30 Å, with a dipole correction. Its k-mesh is 2×2 shifted for structures and 3×3 shifted for energies, which are extrapolated from a Gaussian smearing of 0.2 eV. Each energy had a search for lower electronic states. rev-vdW-DF2's also tested for a magnet, and the other methods have spin only where it found one. In a bond or a structure the slab's atoms are marked (s) and the layer's (l), and z is from the slab's highest atom under the layer alone. Atoms count as bonded within 1.22 times the sum of their covalent radii plus 0.1 Å, and hollows of different stacking aren't told apart. Wavenumbers are with the slab held still, so by the reduced mass the stretch of a bond to one of its atoms is too low, by up to about half where that atom is much the lighter. The layer is held still too, so the stretch of a heavy atom's bond to one of its light atoms can be several times too low. The layer's copies are spectators, and whatever the equation names is added to them. Every structure has that same count, which stay whole on the slab but are arranged anew, and its energy is taken against the layer alone, as its own search arranged it, which needn't be the lowest way. What is added can squeeze the spectators into the rest of a small cell, which can cost more than on a wide face at this coverage. Only a metal atom that is added, bare or in a complex, may bond to spectators, and not if one of its ligands is their like. Any other bond to one counts as another species, and so as another step. Whether such a layer would form, or last at a process's temperature, isn't tested here.", "the_layer_alone_in_rev-vdW-DF2": {"copies_by_their_bonds": {"C to 1 Ir": 8}}, "known_errors": ["Against 9 binding energies of H, O and small molecules on Ru, Rh and Ir, derived from measurements, the mean absolute error was 0.33 eV (29% of the mean size) in rev-vdW-DF2, 0.49 (43%) in r²SCAN+rVV10, 0.33 (29%) in optB88-vdW and 0.29 (25%) in RPBE. In rev-vdW-DF2, all of them were too strong. RPBE's error is mostly that of NH₃ and two alkanes, which it binds too weakly or not at all. In rev-vdW-DF2, 7 differences between them of over 0.2 eV (0.61 on average) were 25% off, and 100% had the right sign. So rev-vdW-DF2 missed our pass mark (0.2 eV and 25%, with differences under 50% off and 85% right in sign). Trends between faces are barely tested. No measured case had a halogen, a precursor or a large ligand, or was on Mo or a compound.", "That check is of clean faces. Among spectators only two values were checked, water's binding among O on Ru and CO's barrier to burning among O on Rh (with 0.44 of a layer, against the measured 0.5), and the mean absolute error was 0.18 eV (20% of the mean size) in rev-vdW-DF2, 0.33 (37%) in r²SCAN+rVV10, 0.18 (21%) in optB88-vdW and 0.27 (30%) in RPBE. These are too few for a pass.", "A lower arrangement may exist. A fragment that is no step's reactant has seldom had such a start.", "Of 161 random states and tops on covered faces, a search twice as long from another seed found one lower by over 0.1 eV for 29 (18%), by 1.12 eV at most, and only a higher one for 25. It found one for 1 of the 2 that had none.", "In 14 random cases with no spin in the narrower cells, VASP's r²SCAN+rVV10 gave the saddles' heights over their two ends within 0.008 eV of this program's on average (1.0% of their mean size), and 0.04 eV at worst."], "search": "The learned potential PET-MAD relaxed 56 starts, and then 32 changes to the lowest. The starts brought the free molecule down onto the layer or into a hole in it, or took its poses from the clean face, so a lower form may lie behind a barrier. Some were set aside, as it left the surface (5 starts). Another learned potential relaxed the lowest again. DFT relaxed 5 of the proposed structures.", "reaction": "H2(g) → H2*", "its_energy_eV": {"covered": {"rev-vdW-DF2": -0.05, "r²SCAN+rVV10": -0.03, "optB88-vdW": -0.08, "RPBE": 0.0, "range": "0.08 eV, of values near zero (0.05 eV without RPBE)", "signs": "too near zero to tell"}, "clean": {"rev-vdW-DF2": -0.05, "r²SCAN+rVV10": -0.06, "optB88-vdW": -0.06, "RPBE": 0.02}}, "rise_from_the_clean_face_eV": {"rev-vdW-DF2": -0.01, "r²SCAN+rVV10": 0.02, "optB88-vdW": -0.02, "RPBE": -0.02, "range": "0.04 eV, of values near zero (0.04 eV without RPBE)", "signs": "too near zero to tell"}, "in_rev-vdW-DF2": {"bonded": "it lies clear of the slab", "bonded_on_the_clean_face": "no bond to the slab", "bonds_to_the_slab_Å": "none, and the nearest contact is 4.87 Å", "own_bonds_Å": {"H1–H2": 0.75}, "bader_charge_e": 0.01, "bader_charges_e": {"H1": 0.0, "H2": 0.0}, "work_function_eV": {"the_layer_alone": 6.23, "with_it": 6.22}, "wavenumbers_cm-1": "72 112 138 152 186 4298", "to_the_nearest_spectators_Å": ["H1–O(l) 2.83", "H2–O(l) 2.98", "H2–O(l) 3.09"], "structure_Å": "H1 0.00 0.00 4.59; H2 -0.75 -0.06 4.62; O(l) 2.34 -0.01 3.00; O(l) -3.20 -0.03 2.94; O(l) -1.30 -2.59 2.94"}, "run_times": ["a search for a fragment's layers with the learned potential PET-MAD (136 atoms): 3,047 s on 16 vCPUs (AMD EPYC).", "anneals by molecular dynamics, and relaxations with a learned potential, and not DFT (112 atoms): 83 s on one shared H100.", "relaxations with a learned potential, and not DFT, 2 runs (112 to 114 atoms): 1 to 2 s each on one shared H100.", "rev-vdW-DF2 relaxation of a slab in our DFT code, 10 runs (112 to 114 atoms): 79 to 353 s each on 16 vCPUs (AMD EPYC, Intel Xeon).", "rev-vdW-DF2 single point on a slab in our DFT code, with a search for lower electronic states, 4 runs (112 to 114 atoms): 76 to 2,203 s each on 16 vCPUs (AMD EPYC, Intel Xeon).", "a search for a fragment's poses with the learned potential PET-MAD (98 atoms): 132 s on 16 vCPUs (AMD EPYC).", "a search for a fragment's poses among spectators with the learned potential PET-MAD (114 atoms): 471 s on 16 vCPUs (Intel Xeon).", "r²SCAN+rVV10 single point on a slab in our DFT code, with a search for lower electronic states, 2 runs (112 to 114 atoms): 306 to 340 s each on 16 vCPUs (AMD EPYC, Intel Xeon).", "optB88-vdW single point on a slab in our DFT code, with a search for lower electronic states, 2 runs (112 to 114 atoms): 125 to 132 s each on 16 vCPUs (Intel Xeon).", "RPBE single point on a slab in our DFT code, with a search for lower electronic states, 2 runs (112 to 114 atoms): 60 to 112 s each on 16 vCPUs (AMD EPYC, Intel Xeon).", "rev-vdW-DF2 force constants of an adsorbate by finite differences in our DFT code (114 atoms): 257 s on 16 vCPUs (AMD EPYC)."]}